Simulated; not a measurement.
{"formula": "Li3V2O4F2", "space_group": "P2_1/m", "property": "band gap", "method": {"name": "HSE06, without phonons or spin–orbit coupling", "program": "dft", "known_error": "In our tests on seven magnetic oxides of Ti or V, HSE06's gap was 0.9 to 2.2 eV wider than the measured one."}, "notes": ["HSE06 can hold up moments and open a false gap in a compound that is really a metal, as many with one d electron or a mixed valence are.", "Coordinates of k are in the reciprocal axes of the conventional cell.", "The remaining notes are on the crystal's structure and ground state.", "r²SCAN+U can choose the wrong magnetic order, or give one to a crystal that really has none."], "caution": "The crystal's structure or ground state is in some doubt; see the notes after the results.", "values": {"band_gap_eV": 1.82, "gap_type": "direct", "valence_top_at": "Γ", "conduction_bottom_at": "Γ", "least_direct_gap_eV": 1.82, "sizes_of_the_largest_moments_within_atomic_spheres_μB": {"V": 1.49}}, "structure": {"cell": {"a": 5.035, "b": 5.971, "c": 7.768, "beta": 103.2}, "sites": [["Li", "2e", 0.3254, 0.25, 0.3773], ["Li", "4f", 0.2162, 0.5011, 0.6157], ["V", "2a", 0, 0, 0], ["V", "2e", 0.514, 0.25, 0.9896], ["O", "2e", 0.2224, 0.25, 0.1273], ["O", "2e", 0.7699, 0.25, 0.8632], ["O", "4f", 0.292, -0.0027, 0.864], ["F", "2d", 0.5, 0, 0.5], ["F", "2e", 0.023, 0.25, 0.4826]], "relaxed_in": "r²SCAN+U (U = 1 eV on V)", "starting_structure": "a calculated one from the Materials Project"}, "ground_state": {"method": "r²SCAN+U", "program": "dft", "energy_above_hull_meV_per_atom": 79, "band_gap_eV": 0.56, "magnetic_order": "ferromagnetic", "kind_of_order_is_decided_in_this_method": false}, "notes_on_the_results": {"notes": ["Both edges belong to the majority spin.", "The conduction bands are as low at the zone-boundary point k = (0, 0, 0.5), to within 0.01 eV.", "The remaining notes are on the crystal's structure and ground state.", "The magnetic order is undecided, since the lowest states are too close to rank with confidence."]}, "run_times": {"this_property": ["HSE06 single point with band energies (22 atoms, 36 k-points, bands at 11 k-points, spin-polarised): 1.9 min on 16 vCPUs (Intel Xeon)."]}}